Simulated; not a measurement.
{"formula": "CuAu3Al", "space_group": "C2/m", "property": "relaxed structure and formation energy", "method": {"name": "r²SCAN", "program": "our DFT code", "known_error": "On alloys and other crystals with few anions or none in our tests, it missed measured formation enthalpies by 0.05 eV per atom and volumes by 1.5% on average. Its competing phases and elements may have used any of our builds. Put on one zero, their energies agreed within 0.13 meV per atom in nine of ten, but about one magnetic run in fifty ended in another state."}, "notes": ["A learned potential took the relaxation's first steps, and DFT finished it. No distortion of lower symmetry was looked for, except any that an order of spins or orbitals brings, so the crystal may be unstable against one.", "The values with spin–orbit coupling rest on a further run, with no atom moved. All the others leave it out. In our tests on six compounds, our DFT code and VASP differed by 0.01 eV per atom on average in the coupling's effect on the formation energy.", "The hull is built from a list of measured and predicted phases of these elements, in the same method. Most of those were relaxed by a learned potential and then loosely by DFT, which in a few left the potential's cell as it was.", "In our tests the cohesive energies of 22 transition metals missed by 0.4 eV per atom on average, and a compound carries its elements' errors in proportion.", "The states at the Fermi level are averaged over about 0.1 eV.", "A label such as Au1 counts that element's sites, in the structure's order.", "The formation energy is relative to fcc Cu, fcc Au and fcc Al."], "values": {"formation_energy_eV_per_atom": -0.186, "energy_above_hull_meV_per_atom": 37, "cohesive_energy_eV_per_atom": 3.74, "band_gap_eV": 0.0, "states_at_fermi_level_per_eV_per_atom": 0.29, "unenhanced_sommerfeld_coefficient_mJ_per_K2_per_mol_of_atoms": 0.68, "density_g_per_cm3": 14.08, "volume_Å3_per_atom": 16.07, "magnetic_order": "none", "formation_energy_with_spin_orbit_eV_per_atom": -0.2, "band_gap_with_spin_orbit_eV": 0.0, "states_at_fermi_level_with_spin_orbit_per_eV_per_atom": 0.29, "dimensions_of_bonding": 3, "is_polar": false, "nearest_neighbours_Å": {"Au–Al": 2.58, "Cu–Au": 2.66}, "neighbours": {"Cu": "8 Au at 2.66 to 2.87 Å, 3 Al (2 at 2.80 and 1 at 2.87 Å) and 2 Cu at 3.12 Å", "Au1": "1 Cu at 2.66 Å, 2 Al at 2.68 Å and 8 Au at 2.85 to 3.03 Å", "Au2": "3 Al (2 at 2.58 and 1 at 2.67 Å), 4 Cu (2 at 2.67, 1 at 2.68 and 1 at 2.87 Å) and 4 Au (2 at 2.86, 1 at 2.90 and 1 at 2.99 Å)", "Au3": "2 Al at 2.60 and 2.96 Å, 3 Cu (1 at 2.73 and 2 at 2.79 Å) and 7 Au at 2.86 to 3.05 Å", "Al": "7 Au at 2.58 to 2.96 Å and 3 Cu (2 at 2.80 and 1 at 2.87 Å)"}, "shortest_distances_of_other_pairs_Å": {"Al–Al": 3.81}, "lowest_mixture_of_other_formulas": [{"formula": "CuAu4Al2", "space_group": "R-3m", "share_of_atoms": 0.5, "formation_energy_eV_per_atom": -0.293, "structure_is_from": "Alexandria"}, {"formula": "Cu2Au6Al", "space_group": "Fmmm", "share_of_atoms": 0.386, "formation_energy_eV_per_atom": -0.151, "structure_is_by_analogy": true}, {"formula": "Cu3Au4Al", "space_group": "I4/mmm", "share_of_atoms": 0.114, "formation_energy_eV_per_atom": -0.16, "structure_is_from": "Alexandria"}], "energy_above_that_mixture_meV_per_atom": 37}, "structure": {"cell": {"a": 13.937, "b": 4.246, "c": 5.485, "beta": 98.03}, "sites": [["Cu", "4i", 0.2113, 0, 0.1703], ["Au", "4i", 0.0288, 0, 0.2593], ["Au", "4i", 0.1807, 0, 0.6773], ["Au", "4i", 0.3962, 0, 0.0591], ["Al", "4i", 0.3633, 0, 0.5804]], "relaxed_in": "r²SCAN", "before_relaxation": {"source": "a calculated one from the Alexandria database", "space_group": "P-1", "cell": {"a": 4.271, "b": 5.467, "c": 7.378, "alpha": 93.99, "beta": 105.99, "gamma": 90.96}, "sites": [["Cu", "2i", 0.2128, 0.1364, 0.4184], ["Au", "2i", 0.0266, 0.2571, 0.0543], ["Au", "2i", 0.188, 0.6442, 0.3851], ["Au", "2i", 0.3982, 0.0865, 0.7968], ["Al", "2i", 0.3808, 0.5902, 0.7549]]}}, "notes_on_the_results": {"notes": ["The crystal's relaxation began in space group P-1 with 10 atoms in the primitive cell, and ended within 0.03 Å of the higher symmetry of space group C2/m.", "Another structure of this formula, one from Alexandria in space group Cmcm, lies 37 meV per atom below the crystal. That structure has a formation energy of −0.223 eV per atom and 15.6 Å³ per atom, and is listed with 10 atoms in its primitive cell. On its own mesh of k-points, that structure's gap is zero in r²SCAN.", "No lower state came from starting with parallel or opposed spins."]}, "run_times": {"relaxation_and_ground_state": ["The learned potential PET-MAD, first guess at the structure, which DFT may not use (10 atoms): 17 s on 4 vCPUs (AMD EPYC).", "Our DFT code, r²SCAN single point (10 atoms, 72 k-points, spin-polarised): 40 s on 4 vCPUs (Intel Xeon).", "Our DFT code, r²SCAN single point, 11 runs (light settings): from 5 s (10 atoms, 240 k-points) to 21 s (20 atoms, 120 k-points, spin-polarised) on 16 vCPUs, summing to 2.3 min.", "Our DFT code, r²SCAN relaxation, 2 runs (10 atoms): 58 s (600 k-points, 6 steps) and 65 s (270 k-points, 15 steps) on 16 vCPUs (Intel Xeon).", "Our DFT code, r²SCAN single point with band energies (10 atoms, 315 k-points, bands at 658 k-points): 16 s on 16 vCPUs (AMD EPYC).", "Our DFT code, r²SCAN single point with density of states (10 atoms, 140 k-points, 1,120-point k-mesh for the density of states): 16 s on 16 vCPUs (Intel Xeon).", "Our DFT code, r²SCAN+SOC single point with density of states (10 atoms, 140 k-points, 1,120-point k-mesh for the density of states): 49 s on 16 vCPUs (AMD EPYC).", "Together these used 94 vCPU-minutes."]}}